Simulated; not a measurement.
{"formula": "GeS2", "space_group": "I4_1/acd", "property": "point defect", "of": {"defect": "Sb on Ge's site"}, "method": {"name": "r²SCAN+rVV10 supercell at one k-point, searched from several starting structures in PBEsol, corrected for its size, and set against HSE06's band edges", "program": "VASP 6.6.1, with our DFT code for the band edges and the permittivity, and pydefect 0.10.1 for the correction", "known_error": "Twenty donors' levels were 0.15 eV from measured ones on average, but the seven deeper than 0.1 eV were 0.4 off and the worst 1.4; formation energies were 0.5 eV off for Schottky and Frenkel pairs, nearly all in halides, and a like calculation of neutral oxygen vacancies was 0.8 eV off."}, "notes": ["Charges from +1 to −1 were calculated, in a supercell of 48 atoms whose images lie 11.0 Å apart. There, at one mean-value k-point, away from Γ, VASP relaxed twelve defect structures with PBEsol, and then, with r²SCAN+rVV10, the best at each charge that the defect held. A relaxation stops, often at its first step in the second functional, once it is predicted to gain under 4 meV more in the first or 8 meV in the second, and that gain is counted. One that runs out of steps may have up to 50 meV left. The size correction (after Kumagai and Oba) uses a static permittivity of 6.4 to 6.8 by axis.", "The remaining notes are on the crystal's structure and ground state.", "The gap in r²SCAN+rVV10 is typically 20 to 30% too narrow, by our tests."], "caution": "Some of these results are doubtful; see the notes after them.", "structure": {"origin_choice": 2, "cell": {"a": 11.046, "c": 18.837}, "sites": [["Ge", "32g", 0.0943, 0.1247, 0.3109], ["S", "16d", 0, 0.25, 0.0137], ["S", "16e", 0.2125, 0, 0.25], ["S", "32g", 0.0307, 0.0136, 0.8759]], "relaxed_in": "r²SCAN+rVV10", "starting_structure": "a calculated one from the Materials Project"}, "values": {"host_band_gap_eV": 3.36, "stable_charges": [1, 0, -1], "transition_levels": [{"charges": "+1/0", "above_valence_band_eV": 1.71, "below_conduction_band_eV": 1.65}, {"charges": "0/-1", "above_valence_band_eV": 2.0, "below_conduction_band_eV": 1.36}], "formation_energy_with_fermi_level_at_valence_band_top_eV": {"+1": -0.27, "0": 1.44, "-1": 3.43}, "formation_energy_with_fermi_level_in_mid_gap_eV": 1.41, "growth_for_these_energies": {"favours_the_defect": "most", "chemical_potentials_from_elements_at_0_K_eV": {"Sb": -0.8, "Ge": -1.19}, "in_equilibrium_with": ["elemental S", "solid Sb₂S₃ from the Materials Project"]}, "unpaired_electrons": {"+1": 0, "0": 1, "-1": 0}, "capture_of_a_carrier": {"charge_before": 0, "captures": "hole", "zero_phonon_line_eV": 1.71, "relaxation_energy_eV": 0.78, "mean_phonon_energy_meV": 25, "huang_rhys_factor": 30.6, "classical_barrier_to_nonradiative_capture_eV": 0.28, "emission_peak_if_radiative_eV": 0.93, "emission_width_at_300_K_eV": 0.49}}, "ground_state": {"method": "r²SCAN+rVV10", "program": "our DFT code", "energy_above_hull_meV_per_atom": 0, "magnetic_order": "none"}, "notes_on_the_results": {"notes": ["Aligned by the mean electrostatic potential, HSE06's valence-band top lies 0.47 eV below r²SCAN+rVV10's, and its conduction-band bottom 0.31 eV above r²SCAN+rVV10's, whose gap is 2.58 eV with the supercell's settings. Unless it is said below, a deep level stays put while those edges move, so its depth changes by that edge's shift.", "At a charge of +1, it has 4 S at 2.37 Å, where Ge had 4 S at 2.22 Å. At a charge of 0, with one unpaired electron and 77% of the atoms' spin on two S and one Sb, it has 4 S at 2.41 to 2.54 Å, where Ge had 4 S at 2.22 Å. At a charge of −1, it has 4 S at 2.51 to 2.72 Å, where Ge had 4 S at 2.22 Å, and lies 0.8 Å off the site, and 2 S atoms have moved 0.7 to 0.9 Å off their sites.", "At a charge of 0 the defect can capture a hole from the valence-band top, which frees 1.71 eV. The atoms then move, by 5.0 amu^½ Å in mass-weighted distance, and give 0.78 eV to phonons, so the emission peaks at 0.93 eV. Of that relaxation, 0.04 eV is the correction for the cell's size, mostly for the ions' polarisation beyond it. The motion and its forces are only those within the cell. By the forces that set off that motion, the phonons' mean energy is 25 meV, and so the Huang–Rhys factor is 31. That makes the band 0.33 eV wide at half its height in the cold, and 0.49 eV at 300 K. The two states' parabolas cross 0.28 eV up, which is the classical barrier to capture without light. Any error in HSE06's gap passes into these energies. Stiff modes rule the phonons' mean energy, so the Huang–Rhys factor is a lower bound. In our tests in GaN, this method's emission peaks were 0.15 to 0.9 eV too low.", "With the Fermi level less than 0.27 eV above the valence-band top its energy is below zero, so it would form until it had pushed the Fermi level back.", "Only the nearest neighbours are listed, so longer bonds may be left out. HSE06 often makes so wide a gap too narrow, by a few tenths of an eV or, in the widest, by over 2 eV, so levels may lie further from one edge or both than is given, and one just inside the true gap may be missed. The edges' error also passes into the formation energies of charged states, and of those with a shallow or localised carrier.", "Another form of this crystal is 2 meV per atom lower, so this one may be unstable to a distortion that this supercell can't hold."]}, "run_times": {"this_property": ["Our DFT code, r²SCAN single point (48 atoms, 2×2×2 k-mesh): 22 s on 4 vCPUs (AMD EPYC).", "Our DFT code, r²SCAN single point (48 atoms, 32 k-points): 20 s on 16 vCPUs (AMD EPYC).", "Our DFT code, r²SCAN single point with band energies, 4 runs (48 atoms): from 15 s (16 k-points, bands at 4 k-points) to 40 s (2×2×2 k-mesh, bands at 31 k-points) on 16 vCPUs (AMD EPYC), summing to 99 s.", "Our DFT code, HSE06 single point with band energies (48 atoms, 9 k-points, bands at 2 k-points): 3.8 min on 32 vCPUs (AMD EPYC).", "Our DFT code, r²SCAN DFPT Γ-point phonons, permittivity and Born charges with their ground state (48 atoms, 16 k-points, further k-points of its own for the field's response): 4.5 min on 16 vCPUs (AMD EPYC).", "pydefect, finite-size charge corrections, 13 runs: 2 to 3 s each on 4 vCPUs, summing to 32 s.", "Its runs, timed or not, include those on the perfect crystal, and any on an element, but not those behind its hull of competing phases."]}}